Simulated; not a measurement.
{"formula": "FeTh2Se5", "space_group": "C2/c", "property": "dielectric response", "method": {"name": "r²SCAN finite displacements for the vibrations and the Born charges, by forces and Berry phases, and HSE06 perturbation theory for the electronic permittivity, at 0 K, in its magnetic order", "program": "dft", "known_error": "In our tests of this method on magnetic insulators in which HSE06 gave a value, most of them with a U, the electronic permittivity was typically 5% from the measured one (12 crystals, whose mean errors reached 10%), and the static one typically 7% (15, many measured at room temperature, whose mean errors reached 21%)."}, "notes": ["Perturbation theory here doesn't take r²SCAN with spin, so the electronic permittivity is HSE06's, on the same structure.", "The indices and the reflectance, at normal incidence, hold well below the gap and above the vibrations, and the polarisability is by Clausius and Mossotti's relation. A single permittivity is a mean over directions, and the single index and the reflectance follow from the mean electronic permittivity. The principal indices are listed lowest first, and the birefringence is their spread.", "Tensors have x along a and y in the plane of a and b, and a Born tensor is that of the atom at its site's listed position, with a row for each direction of the field. An element's sites are numbered in the structure's order.", "The listed frequencies are harmonic, at Γ and transverse, with each degenerate set given once. Stability away from Γ wasn't calculated.", "The values leave out spin–orbit coupling.", "The remaining notes are on the crystal's structure and ground state.", "r²SCAN can choose the wrong magnetic order, or give one to a crystal that really has none."], "caution": "Some of these results are doubtful; see the notes after them.", "values": {"static_permittivity": 23.4, "electronic_permittivity": 8.99, "ionic_permittivity": 14.4, "refractive_index": 3.0, "principal_refractive_indices": [2.945, 2.999, 3.052], "birefringence": 0.107, "reflectance_below_the_gap": 0.25, "electronic_polarisability_Å3_per_formula_unit": 34.3, "static_permittivity_tensor": [[26.3, 0, 1.7], [0, 22.4, 0], [1.7, 0, 21.4]], "electronic_permittivity_tensor": [[9.25, 0, 0.12], [0, 8.67, 0], [0.12, 0, 9.05]], "born_charges_e": [{"site": "Fe", "mean": 2.25, "tensor": [[2.44, -0.54, 0.11], [-0.25, 2.09, -0.19], [0.07, -0.13, 2.22]]}, {"site": "Th", "mean": 5.93, "tensor": [[5.86, 0.13, 0.15], [0.21, 5.71, 0.47], [0.07, -0.05, 6.23]]}, {"site": "Se1", "mean": -2.86, "tensor": [[-2.68, 0, -0.42], [0, -2.36, 0], [-0.61, 0, -3.55]]}, {"site": "Se2", "mean": -2.91, "tensor": [[-2.96, 0.14, -0.06], [0.09, -3.02, -1.01], [0.04, -1.23, -2.76]]}, {"site": "Se3", "mean": -2.71, "tensor": [[-2.77, -0.57, 0.07], [-0.66, -2.56, -0.23], [0.16, -0.13, -2.81]]}], "infrared_active_frequencies_cm-1": [65, 66, 71, 83, 85, 87, 92, 110, 112, 125, 129, 134, 137, 141, 148, 152, 157, 159, 163, 168, 173, 179, 195, 198], "permittivity_that_each_adds": [1.06, 0.65, 0.34, 0.14, 1.45, 0.05, 0.06, 1.79, 0.67, 0.87, 0.03, 0.83, 2.25, 0.24, 0.68, 0.65, 1.05, 0.03, 0.11, 0.33, 0.22, 0.52, 0.0, 0.36], "other_optical_frequencies_cm-1": [51, 64, 67, 79, 81, 99, 101, 111, 113, 117, 131, 132, 141, 146, 162, 166, 168, 170, 184, 188, 207], "highest_polar_longitudinal_frequency_cm-1": 228}, "structure": {"cell": {"a": 15.696, "b": 6.742, "c": 7.523, "beta": 97.34}, "sites": [["Fe", "4c", 0.25, 0.25, 0], ["Th", "8f", 0.1067, 0.219, 0.5821], ["Se", "4e", 0, 0.0785, 0.25], ["Se", "8f", 0.0908, 0.3773, 0.9327], ["Se", "8f", 0.2206, 0.0771, 0.312]], "relaxed_in": "r²SCAN", "starting_structure": "a calculated one from the Materials Project"}, "ground_state": {"method": "r²SCAN", "program": "dft", "energy_above_hull_meV_per_atom": 28, "magnetic_order": "antiferromagnetic"}, "notes_on_the_results": {"notes": ["Of the 14.4 that the ions add to the mean permittivity, 2.25 comes from the vibration at 137 cm⁻¹ (kinetic energy 58% Fe and 36% Se), 1.79 from that at 110 cm⁻¹ (52% Fe, 35% Se and 13% Th) and 1.45 from that at 85 cm⁻¹ (44% Th, 36% Se and 20% Fe). The lowest vibration that adds 0.1 or more is at 65 cm⁻¹ (54% Th, 35% Se and 11% Fe), and adds 1.06. The polar vibrations' mean frequency, weighted by what each adds and taken over inverse squares, is 105 cm⁻¹.", "The lowest optical vibration's kinetic energy is 87% Th and 13% Se, and the highest one's 93% Se.", "Where the gap without exact exchange is narrow or closed, as it is here, HSE06's electronic permittivity can be far off.", "The structure's symmetry forbids piezoelectricity.", "For comparison, the crystal was relaxed again and calculated wholly in PBEsol, with a U of 3.5 eV on Fe. Its volume there is 3.7% smaller. Its gap on the k-mesh is then 1.00 eV. That gives a mean electronic permittivity of 11.75 and a static one of 25.5, with the lowest vibration at 51 cm⁻¹. That relaxation, and any run in PBEsol with phonons or Berry phases, count in this record's times, but not in its values.", "The remaining notes are on the crystal's structure and ground state.", "Without a U, the gap in r²SCAN of a compound with moments on an open d shell can be several times too narrow."]}, "run_times": {"this_property": ["r²SCAN finite-difference Γ-point phonons with their ground state (16 atoms, 60 k-points, spin-polarised): 54 min on 16 vCPUs (Intel Xeon).", "r²SCAN single point with Berry-phase polarisation, 25 runs (16 atoms, 180 k-points, spin-polarised): 71 s to 5.5 min each on 16 vCPUs, summing to 70 min.", "HSE06 single point (16 atoms, 30 k-points, spin-polarised): 84 s on 16 vCPUs (AMD EPYC).", "HSE06 DFPT permittivity and Born charges with their ground state (16 atoms, 30 k-points, further k-points of its own for the field's response, spin-polarised): 41 min on 32 vCPUs (Intel Xeon).", "PBEsol+U single point, 4 runs (16 atoms, spin-polarised): from 14 s (15 k-points, light settings) to 47 s (30 k-points) on 4 vCPUs (AMD EPYC), summing to 1.9 min.", "PBEsol+U single point (16 atoms, 100 k-points, spin-polarised): 32 s on 16 vCPUs (AMD EPYC).", "PBEsol+U search for the lowest filling of the orbitals, 2 runs (16 atoms, 6 k-points, spin-polarised, light settings): 17 to 54 s each on 4 vCPUs (AMD EPYC).", "PBEsol+U relaxation (16 atoms, 30 k-points, spin-polarised, 6 steps): 25 s on 16 vCPUs (AMD EPYC).", "PBEsol+U single point with band energies, 2 runs (16 atoms, 100 k-points, spin-polarised): 40 s (bands at 51 k-points) and 59 s (bands at 132 k-points) on 16 vCPUs (AMD EPYC).", "PBEsol+U DFPT Γ-point phonons, permittivity and Born charges with their ground state (16 atoms, 60 k-points, 432-point k-mesh for the field's response in a reduced basis, spin-polarised): 52 min on 32 vCPUs (Intel Xeon).", "Together these used 84 vCPU-hours."]}}